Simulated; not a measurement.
{"formula": "VMnFeSi", "space_group": "F-43m", "property": "surface energy and work function", "of": {"face": "(1 1 0)", "termination": "VMnFeSi, with VMnFeSi at 1.97 Å beneath it as cut"}, "method": {"name": "r²SCAN on a slab", "program": "dft", "known_error": "In our r²SCAN tests, work functions were 0.2 eV too low on average and up to 0.7 (37 faces of 16 crystals), and five elements' mean surface energies within 21% of measurement; compounds' are untested."}, "notes": ["The slab has no spin, so any moment that Mn or Fe would take up at the face is left out.", "The surface stress is rough: in our test on one face of a metal, it went from 0.8 to 1.9 N/m with the mesh and the thickness.", "The cut breaks 18.2 Mn–Fe (2.79 Å), 18.2 V–Si (2.79 Å), 9.1 Fe–Si (2.42 Å), 9.1 Mn–Si (2.42 Å), 9.1 V–Fe (2.42 Å) and 9.1 V–Mn (2.42 Å) bonds per nm², for the two new faces together.", "The slab is bare and stoichiometric. A learned potential (PET-OMat) chose its cut and starting positions, from which r²SCAN relaxed it. A reconstruction may have been missed, and no other thickness was tried."], "caution": "The crystal's structure or ground state is in some doubt; see the notes after the results.", "values": {"surface_energy_J_per_m2": 3.22, "work_function_eV": 4.73, "tensile_surface_stress_averaged_over_directions_N_per_m": 3.5, "outer_atoms_move_out_from_slab_middle_A": {"Mn": -0.05, "Fe": -0.09, "V": -0.02, "Si": 0.04}}, "structure": {"cell": {"a": 5.581}, "sites": [["V", "4a", 0, 0, 0], ["Mn", "4c", 0.25, 0.25, 0.25], ["Fe", "4d", 0.75, 0.75, 0.75], ["Si", "4b", 0.5, 0.5, 0.5]], "relaxed_in": "r²SCAN", "starting_structure": "a calculated one from the Open Quantum Materials Database", "slab": {"atoms": 28, "thickness_A": 13.8, "surface_cell": {"a": 3.95, "b": 5.58, "gamma": 90.0}}}, "ground_state": {"method": "r²SCAN", "program": "dft", "energy_above_hull_meV_per_atom": 0, "magnetic_order": "none"}, "notes_on_the_results": {"notes": ["The remaining notes are on the crystal's structure and ground state.", "The ground state's bands, in r²SCAN, touch or overlap only slightly, and that functional can close a real gap."]}, "run_times": {"this_property": ["The learned potential PET-OMat, first guess at the structure, which DFT may not use (4 atoms): 9 s on 4 vCPUs (AMD EPYC).", "The learned potential PET-OMat, screening and relaxations of candidate slabs, 3 runs (at most 112 atoms): from 21 s (1 face) to 39 s (7 faces) on 16 vCPUs (Intel Xeon), summing to 86 s.", "r²SCAN relaxation in a fixed cell, 3 runs (cell with vacuum): from 21 s (20 atoms, 100 k-points, 6 steps) to 79 s (24 atoms, 100 k-points, 6 steps) on 16 vCPUs, summing to 2.0 min.", "r²SCAN single point, 3 runs (cell with vacuum): from 25 s (20 atoms, 196 k-points) to 70 s (28 atoms, 140 k-points) on 16 vCPUs, summing to 2.1 min.", "r²SCAN single point, 3 runs (4 atoms): from 31 s (4,116 k-points) to 60 s (4,620 k-points) on 4 vCPUs (AMD EPYC), summing to 2.1 min.", "Together these used 98 vCPU-minutes.", "These runs were for 3 cuts of its faces together."]}}